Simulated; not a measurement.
{"formula": "Cs2Tl3Bi", "space_group": "C2/c", "property": "electric field gradients and quadrupole couplings", "method": {"name": "r²SCAN", "program": "dft", "known_error": "In our tests on 74 crystals, 83 quadrupole couplings of various elements lay typically 10% from the measured ones, and within 25% four times in five, though small ones can be far off."}, "notes": ["The gradients are for atoms at rest. Vzz is the tensor's principal value of largest size. A coupling is the size of eQVzz/h, for the isotope's tabulated quadrupole moment Q (Stone, IAEA, INDC(NDS)-0833, 2021, and for Bi arXiv:2503.19488). A site's number counts its element's sites in the structure's order. The gradients are calculated with harder PAW data than usual, which can change the gradients at elements other than Bi by about a tenth.", "Spin–orbit coupling is left out, which can move the gradients at and beside Tl and Bi. In our tests it moved some heavy elements' by next to nothing, and Bi's in Bi₂Se₃ by over half."], "caution": "Some of these results are doubtful; see the notes after them.", "values": {"sites": {"Cs": {"Vzz_1e21_V_per_m2": 3.36, "asymmetry": 0.98, "isotope": "133Cs", "quadrupole_coupling_size_MHz": 0.279, "highest_NQR_line_MHz": 0.054}, "Tl1": {"Vzz_1e21_V_per_m2": 16.5, "asymmetry": 0.88}, "Tl2": {"Vzz_1e21_V_per_m2": 7.86, "asymmetry": 0.28}, "Bi": {"Vzz_1e21_V_per_m2": -36.0, "asymmetry": 0.74, "Vzz_axis": "at 90° to its shortest bond (to Tl)", "isotope": "209Bi", "quadrupole_coupling_size_MHz": 368, "highest_NQR_line_MHz": 58.5}}}, "structure": {"cell": {"a": 15.106, "b": 8.135, "c": 9.195, "beta": 107.64}, "sites": [["Cs", "8f", 0.1606, 0.0052, 0.0813], ["Tl", "4e", 0, 0.3075, 0.25], ["Tl", "8f", 0.1188, 0.4964, 0.5584], ["Bi", "4e", 0, 0.6954, 0.25]], "relaxed_in": "r²SCAN", "starting_structure": "a calculated one from the Alexandria database"}, "ground_state": {"method": "r²SCAN", "program": "dft", "energy_above_hull_meV_per_atom": 25, "magnetic_order": "none"}, "notes_on_the_results": {"notes": ["By Löwdin's projections, Bi's p orbital along the axis of Vzz holds 1.24 electrons, and the two across it 1.05 each on average. These counts move charge from anions to cations, so they compare only between sites with like neighbours, and to about 0.03 electron. In our tests an imbalance of under 0.2 electron followed the gradient poorly.", "At Cs, Tl1 and Tl2, a coarser mesh of k-points may change the gradient by up to a quarter, or by 0.04 × 10²¹ V/m² where it is small.", "Where the asymmetry is near 1, Vzz's sign and axis say little."]}, "run_times": {"this_property": ["r²SCAN single point with electric field gradients, 2 runs (12 atoms, 800 eV cutoff): 69 s (180 k-points) and 4.5 min (384 k-points) on 16 vCPUs (Intel Xeon).", "r²SCAN single point (12 atoms, 180 k-points): 25 s on 16 vCPUs (Intel Xeon).", "Together these used 97 vCPU-minutes."]}}